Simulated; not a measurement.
{"formula": "Ba2In2O5", "space_group": "Pmm2", "property": "refractive index and optical absorption", "method": {"name": "r²SCAN by independent particles, moved to HSE06's gap, without excitons, local fields, phonons or spin–orbit coupling", "program": "dft", "known_error": "In our tests on 54 crystals with direct gaps over 1.2 eV, it missed the refractive index measured below the gap by 3% on average, while Abbe numbers were about a quarter too high, and absorption near the edge was often only half the measured."}, "notes": ["The onsets share the error of HSE06's gap. In our tests on 31 oxides and halides of Zn, Cd, Ga, In, Ge, Sn or Sb, HSE06's gap was nearly always narrower than the measured one, by 0.55 eV on average.", "The remaining notes are on the crystal's structure and ground state.", "The gap of an oxide of Zn, Cd, In or tetravalent Sn in r²SCAN is often half the real one."], "caution": "The crystal's structure or ground state is in some doubt; see the notes after the results.", "values": {"refractive_index_at_long_wavelengths": 2.05, "electronic_permittivity": 4.22, "refractive_index_at_589_nm": 2.17, "refractive_index_at_589_nm_by_polarisation": {"along a": 2.14, "along b": 2.2, "along c": 2.16}, "birefringence_at_long_wavelengths": 0.04, "birefringence_at_589_nm": 0.066, "abbe_number": null, "onset_of_direct_absorption_at_1_per_μm_eV": 2.55, "onset_above_band_gap_eV": 1.02, "onset_of_direct_absorption_at_10_per_μm_eV": 3.37, "direct_absorption_at_589_nm_per_μm": 0, "efficiency_of_an_ideal_solar_cell_0.5_μm_thick_by_direct_absorption_percent": 7.2}, "structure": {"cell": {"a": 4.048, "b": 8.571, "c": 8.599}, "sites": [["Ba", "2g", 0, 0.2536, 0], ["Ba", "2g", 0, 0.2554, 0.4667], ["In", "1c", 0.5, 0, 0.2194], ["In", "1c", 0.5, 0, 0.7371], ["In", "1d", 0.5, 0.5, 0.2316], ["In", "1d", 0.5, 0.5, 0.727], ["O", "1a", 0, 0, 0.2854], ["O", "1a", 0, 0, 0.6585], ["O", "1b", 0, 0.5, 0.2115], ["O", "1c", 0.5, 0, 0.9774], ["O", "1d", 0.5, 0.5, 0.4883], ["O", "1d", 0.5, 0.5, 0.9646], ["O", "2h", 0.5, 0.2455, 0.2375], ["O", "2h", 0.5, 0.2547, 0.7204]], "relaxed_in": "r²SCAN", "starting_structure": "a calculated one from the Materials Project"}, "ground_state": {"method": "r²SCAN", "program": "dft", "energy_above_hull_meV_per_atom": 70, "magnetic_order": "none"}, "notes_on_the_results": {"notes": ["Every transition is moved up by 0.86 eV, which makes the least direct gap 2.33 eV, as in HSE06. The band gap in HSE06 is 1.53 eV, and without phonons nothing is absorbed between the two.", "The transition across r²SCAN's least direct gap, at Γ, is weak: its Kane energy 2|p|²/m is 0.31 eV, as a mean over polarisations (0.00 along a, 0.92 along b and 0.00 along c). The first transition at that point whose mean Kane energy is 1 eV or more lies 0.27 eV higher.", "Some polarisation reaches 1 per μm at 2.42 eV, and at 2.63 eV all of them do, a spread of 0.22 eV. By axis, it is first reached at 2.63 eV along a, 2.45 eV along b and 2.42 eV along c.", "Up to 9 eV, the mean ε₂, smoothed by 0.1 eV, has peaks of 2.0 at 3.6 eV and 4.3 at 7.8 eV.", "The mean index rises by 0.1448 from 656 to 486 nm, for an Abbe number of 8.1, which doesn't count, since the crystal absorbs at or near those wavelengths.", "Sunlight (AM1.5G) offers 28.1 mA/cm² above the band gap of 1.53 eV, of which a film 500 nm thick on a mirror, with no reflection at its front, absorbs 6.6 by direct transitions. With only the radiative loss of a perfect absorber with that gap, a film's efficiency would be 7.2%. With so indirect a gap a real film also absorbs with a phonon's help, as silicon does, and could be far more efficient.", "The remaining notes are on the crystal's structure and ground state.", "The crystal's relaxation began in space group Aem2 with 36 atoms in the primitive cell, and ended within 0.03 Å of the higher symmetry of space group Pmm2.", "Another structure of this formula, one from the Materials Project in space group Ima2, lies 69 meV per atom below the crystal."]}, "run_times": {"this_property": ["HSE06 single point with band energies (18 atoms, 72 k-points, bands at 1 k-point): 60 s on 16 vCPUs (Intel Xeon).", "r²SCAN single point with independent-particle optics (18 atoms, 108 k-points, 157 bands, k·p interpolation between the k-points): 2.6 min on 4 vCPUs (Intel Xeon).", "r²SCAN single point with independent-particle optics (18 atoms, 108 k-points, 1 k-point for the optics, 45 empty bands): 75 s on 4 vCPUs (Intel Xeon).", "Together these used 31 vCPU-minutes."]}}